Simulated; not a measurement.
{"formula": "Y2Ti3O9", "space_group": "Pnma", "property": "infrared spectrum", "method": {"name": "r²SCAN, from the harmonic vibrations at Γ and the Born charges", "program": "dft", "known_error": "In our tests of r²SCAN on 200 measured infrared and Raman lines of 41 crystals, half of the frequencies were within 1.6% and nine in ten within 7%, soft ones worst, but no intensity was compared with a measurement."}, "notes": ["By symmetry, the optical modes are 22Ag + 17B1g + 22B2g + 17B3g, seen in Raman spectra alone; 24B1u + 19B2u + 24B3u, seen in infrared spectra alone; and 20Au, seen in neither.", "Only a few kinds of bond are examined in naming a mode's motion, so it may also stretch others.", "The lines are at their harmonic, transverse frequencies, and a negative one is imaginary. Stability away from Γ wasn't calculated. Intensities are areas, averaged over directions and for a mole of the formula as it's written. A relative one has the largest as 100, and is null where symmetry forbids the line. Brackets give the direction of the field that is absorbed. Only the main shares of the kinetic energy are given.", "The remaining notes are on the crystal's structure and ground state.", "The gap in r²SCAN is typically 20 to 30% too narrow, by our tests."], "caution": "Some of these results are doubtful; see the notes after them.", "structure": {"cell": {"a": 16.378, "b": 7.613, "c": 5.265}, "sites": [["Y", "4c", 0.0167, 0.25, 0.4902], ["Y", "4c", 0.1864, 0.25, 0.0166], ["Ti", "4a", 0, 0, 0], ["Ti", "8d", 0.1662, 0.5074, 0.5046], ["O", "4c", 0.1546, 0.25, 0.6036], ["O", "4c", 0.33, 0.25, 0.9377], ["O", "4c", 0.492, 0.25, 0.587], ["O", "8d", 0.062, 0.5307, 0.6861], ["O", "8d", 0.0958, 0.0664, 0.2081], ["O", "8d", 0.242, 0.534, 0.7724]], "relaxed_in": "r²SCAN", "starting_structure": "a calculated one from the Materials Project"}, "values": {"infrared_active_lines": 67, "strongest_line_cm-1": null, "as_calculated_for_the_unstable_structure": {"strongest_line_cm-1": 133, "its_intensity_km_per_mol": 3447, "total_intensity_km_per_mol": 28469, "highest_polar_longitudinal_frequency_cm-1": 862, "lines": [{"frequency_cm-1": -109, "symmetry": "B2u (∥ b)", "relative_intensity": 65, "raman_active": false, "kinetic_energy": "Ti 84%", "motion": "stretches Ti–O"}, {"frequency_cm-1": -106, "symmetry": "Au", "relative_intensity": null, "raman_active": false, "kinetic_energy": "Ti 89%", "motion": "stretches Ti–O"}, {"frequency_cm-1": 62, "symmetry": "B3u (∥ a)", "relative_intensity": 10, "raman_active": false, "kinetic_energy": "Y 50%, O 28%, Ti 22%"}, {"frequency_cm-1": 85, "symmetry": "B2u (∥ b)", "relative_intensity": 55, "raman_active": false, "kinetic_energy": "Ti 86%", "motion": "stretches Ti–O"}, {"frequency_cm-1": 85, "symmetry": "Au", "relative_intensity": null, "raman_active": false, "kinetic_energy": "Y 61%, Ti 30%"}, {"frequency_cm-1": 92, "symmetry": "Ag", "relative_intensity": null, "raman_active": true, "kinetic_energy": "Y 43%, Ti 34%, O 23%"}, {"frequency_cm-1": 92, "symmetry": "B3g", "relative_intensity": null, "raman_active": true, "kinetic_energy": "Ti 46%, Y 44%"}, {"frequency_cm-1": 106, "symmetry": "Au", "relative_intensity": null, "raman_active": false, "kinetic_energy": "Ti 46%, Y 33%, O 21%"}, {"frequency_cm-1": 115, "symmetry": "Ag", "relative_intensity": null, "raman_active": true, "kinetic_energy": "Y 60%, O 30%"}, {"frequency_cm-1": 117, "symmetry": "B1u (∥ c)", "relative_intensity": 10, "raman_active": false, "kinetic_energy": "Y 61%, Ti 22%, O 16%"}, {"frequency_cm-1": 117, "symmetry": "B2g", "relative_intensity": null, "raman_active": true, "kinetic_energy": "Y 77%, O 17%"}, {"frequency_cm-1": 121, "symmetry": "B2g", "relative_intensity": null, "raman_active": true, "kinetic_energy": "Y 75%"}, {"frequency_cm-1": 122, "symmetry": "Au", "relative_intensity": null, "raman_active": false, "kinetic_energy": "Ti 58%, Y 21%, O 21%"}, {"frequency_cm-1": 123, "symmetry": "B1u (∥ c)", "relative_intensity": 0, "raman_active": false, "kinetic_energy": "Y 67%, Ti 19%"}, {"frequency_cm-1": 124, "symmetry": "B1g", "relative_intensity": null, "raman_active": true, "kinetic_energy": "Y 67%, Ti 19%"}, {"frequency_cm-1": 125, "symmetry": "B3g", "relative_intensity": null, "raman_active": true, "kinetic_energy": "Ti 57%, Y 41%"}, {"frequency_cm-1": 127, "symmetry": "B3u (∥ a)", "relative_intensity": 20, "raman_active": false, "kinetic_energy": "Y 68%, Ti 21%"}, {"frequency_cm-1": 133, "symmetry": "B3u (∥ a)", "relative_intensity": 100, "raman_active": false, "kinetic_energy": "Y 36%, O 35%, Ti 29%", "motion": "stretches Ti–O"}, {"frequency_cm-1": 133, "symmetry": "B1g", "relative_intensity": null, "raman_active": true, "kinetic_energy": "Ti 84%"}, {"frequency_cm-1": 139, "symmetry": "B1u (∥ c)", "relative_intensity": 34, "raman_active": false, "kinetic_energy": "Y 63%, O 24%"}, {"frequency_cm-1": 140, "symmetry": "B2u (∥ b)", "relative_intensity": 14, "raman_active": false, "kinetic_energy": "Y 80%"}, {"frequency_cm-1": 145, "symmetry": "B3u (∥ a)", "relative_intensity": 44, "raman_active": false, "kinetic_energy": "Y 50%, O 40%"}, {"frequency_cm-1": 146, "symmetry": "Au", "relative_intensity": null, "raman_active": false, "kinetic_energy": "Ti 76%, O 18%", "motion": "stretches Ti–O"}, {"frequency_cm-1": 146, "symmetry": "B1u (∥ c)", "relative_intensity": 52, "raman_active": false, "kinetic_energy": "Ti 45%, O 33%, Y 23%"}, {"frequency_cm-1": 150, "symmetry": "Ag", "relative_intensity": null, "raman_active": true, "kinetic_energy": "Y 84%"}, {"frequency_cm-1": 154, "symmetry": "B1u (∥ c)", "relative_intensity": 73, "raman_active": false, "kinetic_energy": "O 44%, Ti 32%, Y 24%"}, {"frequency_cm-1": 168, "symmetry": "Ag", "relative_intensity": null, "raman_active": true, "kinetic_energy": "Y 60%, O 33%"}, {"frequency_cm-1": 177, "symmetry": "B2g", "relative_intensity": null, "raman_active": true, "kinetic_energy": "Y 72%, O 21%"}, {"frequency_cm-1": 179, "symmetry": "B2g", "relative_intensity": null, "raman_active": true, "kinetic_energy": "Y 82%"}, {"frequency_cm-1": 182, "symmetry": "B3u (∥ a)", "relative_intensity": 8, "raman_active": false, "kinetic_energy": "Y 51%, Ti 38%"}, {"frequency_cm-1": 184, "symmetry": "Ag", "relative_intensity": null, "raman_active": true, "kinetic_energy": "Y 76%, O 22%"}, {"frequency_cm-1": 185, "symmetry": "B1u (∥ c)", "relative_intensity": 0, "raman_active": false, "kinetic_energy": "O 39%, Y 37%, Ti 24%"}, {"frequency_cm-1": 186, "symmetry": "B2u (∥ b)", "relative_intensity": 11, "raman_active": false, "kinetic_energy": "Ti 78%"}, {"frequency_cm-1": 186, "symmetry": "B1g", "relative_intensity": null, "raman_active": true, "kinetic_energy": "O 38%, Y 38%, Ti 24%"}, {"frequency_cm-1": 190, "symmetry": "B3g", "relative_intensity": null, "raman_active": true, "kinetic_energy": "Y 71%, Ti 26%"}, {"frequency_cm-1": 195, "symmetry": "Au", "relative_intensity": null, "raman_active": false, "kinetic_energy": "O 64%, Ti 34%"}, {"frequency_cm-1": 198, "symmetry": "B1g", "relative_intensity": null, "raman_active": true, "kinetic_energy": "Ti 55%, Y 40%"}, {"frequency_cm-1": 199, "symmetry": "B2u (∥ b)", "relative_intensity": 8, "raman_active": false, "kinetic_energy": "O 83%"}, {"frequency_cm-1": 200, "symmetry": "B2u (∥ b)", "relative_intensity": 67, "raman_active": false, "kinetic_energy": "O 42%, Ti 37%, Y 21%"}, {"frequency_cm-1": 202, "symmetry": "B3g", "relative_intensity": null, "raman_active": true, "kinetic_energy": "O 87%", "motion": "stretches Ti–O"}, {"frequency_cm-1": 205, "symmetry": "B2g", "relative_intensity": null, "raman_active": true, "kinetic_energy": "O 45%, Y 41%"}, {"frequency_cm-1": 212, "symmetry": "Au", "relative_intensity": null, "raman_active": false, "kinetic_energy": "O 57%, Y 28%, Ti 15%"}, {"frequency_cm-1": 213, "symmetry": "B3u (∥ a)", "relative_intensity": 3, "raman_active": false, "kinetic_energy": "O 65%, Ti 31%"}, {"frequency_cm-1": 222, "symmetry": "Ag", "relative_intensity": null, "raman_active": true, "kinetic_energy": "O 79%, Y 18%"}, {"frequency_cm-1": 227, "symmetry": "B1u (∥ c)", "relative_intensity": 5, "raman_active": false, "kinetic_energy": "O 79%"}, {"frequency_cm-1": 231, "symmetry": "B3u (∥ a)", "relative_intensity": 5, "raman_active": false, "kinetic_energy": "O 76%, Y 16%"}, {"frequency_cm-1": 231, "symmetry": "B1g", "relative_intensity": null, "raman_active": true, "kinetic_energy": "O 48%, Y 28%, Ti 24%"}, {"frequency_cm-1": 234, "symmetry": "B1u (∥ c)", "relative_intensity": 27, "raman_active": false, "kinetic_energy": "O 79%, Y 17%"}, {"frequency_cm-1": 235, "symmetry": "Au", "relative_intensity": null, "raman_active": false, "kinetic_energy": "O 81%"}, {"frequency_cm-1": 238, "symmetry": "Ag", "relative_intensity": null, "raman_active": true, "kinetic_energy": "Ti 55%, O 24%, Y 21%"}, {"frequency_cm-1": 238, "symmetry": "B2g", "relative_intensity": null, "raman_active": true, "kinetic_energy": "O 58%, Ti 38%"}, {"frequency_cm-1": 247, "symmetry": "B2g", "relative_intensity": null, "raman_active": true, "kinetic_energy": "O 76%"}, {"frequency_cm-1": 249, "symmetry": "B2u (∥ b)", "relative_intensity": 13, "raman_active": false, "kinetic_energy": "O 54%, Ti 34%"}, {"frequency_cm-1": 255, "symmetry": "Ag", "relative_intensity": null, "raman_active": true, "kinetic_energy": "O 90%"}, {"frequency_cm-1": 258, "symmetry": "B3u (∥ a)", "relative_intensity": 6, "raman_active": false, "kinetic_energy": "O 55%, Ti 25%, Y 20%"}, {"frequency_cm-1": 270, "symmetry": "B2u (∥ b)", "relative_intensity": 0, "raman_active": false, "kinetic_energy": "O 56%, Ti 41%", "motion": "stretches Ti–O"}, {"frequency_cm-1": 272, "symmetry": "B3u (∥ a)", "relative_intensity": 26, "raman_active": false, "kinetic_energy": "O 73%"}, {"frequency_cm-1": 278, "symmetry": "B1g", "relative_intensity": null, "raman_active": true, "kinetic_energy": "O 96%"}, {"frequency_cm-1": 279, "symmetry": "B2g", "relative_intensity": null, "raman_active": true, "kinetic_energy": "O 91%"}, {"frequency_cm-1": 279, "symmetry": "Au", "relative_intensity": null, "raman_active": false, "kinetic_energy": "O 78%, Ti 17%"}, {"frequency_cm-1": 283, "symmetry": "B3g", "relative_intensity": null, "raman_active": true, "kinetic_energy": "O 84%"}, {"frequency_cm-1": 285, "symmetry": "Ag", "relative_intensity": null, "raman_active": true, "kinetic_energy": "O 80%"}, {"frequency_cm-1": 285, "symmetry": "B1u (∥ c)", "relative_intensity": 2, "raman_active": false, "kinetic_energy": "O 73%, Ti 24%"}, {"frequency_cm-1": 287, "symmetry": "B3u (∥ a)", "relative_intensity": 9, "raman_active": false, "kinetic_energy": "O 51%, Ti 34%, Y 15%"}, {"frequency_cm-1": 289, "symmetry": "B3g", "relative_intensity": null, "raman_active": true, "kinetic_energy": "O 46%, Ti 32%, Y 21%"}, {"frequency_cm-1": 294, "symmetry": "B1g", "relative_intensity": null, "raman_active": true, "kinetic_energy": "O 91%"}, {"frequency_cm-1": 295, "symmetry": "B2u (∥ b)", "relative_intensity": 2, "raman_active": false, "kinetic_energy": "O 82%"}, {"frequency_cm-1": 296, "symmetry": "Au", "relative_intensity": null, "raman_active": false, "kinetic_energy": "O 51%, Ti 26%, Y 23%"}, {"frequency_cm-1": 296, "symmetry": "B2g", "relative_intensity": null, "raman_active": true, "kinetic_energy": "O 75%"}, {"frequency_cm-1": 300, "symmetry": "B1u (∥ c)", "relative_intensity": 8, "raman_active": false, "kinetic_energy": "O 82%"}, {"frequency_cm-1": 309, "symmetry": "Ag", "relative_intensity": null, "raman_active": true, "kinetic_energy": "O 91%"}, {"frequency_cm-1": 317, "symmetry": "B1u (∥ c)", "relative_intensity": 2, "raman_active": false, "kinetic_energy": "O 77%, Ti 16%"}, {"frequency_cm-1": 317, "symmetry": "Ag", "relative_intensity": null, "raman_active": true, "kinetic_energy": "O 78%, Ti 16%"}, {"frequency_cm-1": 319, "symmetry": "B3g", "relative_intensity": null, "raman_active": true, "kinetic_energy": "O 79%, Ti 17%"}, {"frequency_cm-1": 325, "symmetry": "B3u (∥ a)", "relative_intensity": 1, "raman_active": false, "kinetic_energy": "O 85%"}, {"frequency_cm-1": 327, "symmetry": "B2g", "relative_intensity": null, "raman_active": true, "kinetic_energy": "O 94%"}, {"frequency_cm-1": 330, "symmetry": "B1g", "relative_intensity": null, "raman_active": true, "kinetic_energy": "O 96%"}, {"frequency_cm-1": 335, "symmetry": "B1u (∥ c)", "relative_intensity": 0, "raman_active": false, "kinetic_energy": "O 77%"}, {"frequency_cm-1": 339, "symmetry": "B3u (∥ a)", "relative_intensity": 2, "raman_active": false, "kinetic_energy": "O 78%"}, {"frequency_cm-1": 341, "symmetry": "Au", "relative_intensity": null, "raman_active": false, "kinetic_energy": "O 82%"}, {"frequency_cm-1": 344, "symmetry": "B2u (∥ b)", "relative_intensity": 0, "raman_active": false, "kinetic_energy": "O 86%"}, {"frequency_cm-1": 345, "symmetry": "Ag", "relative_intensity": null, "raman_active": true, "kinetic_energy": "O 98%"}, {"frequency_cm-1": 346, "symmetry": "B2g", "relative_intensity": null, "raman_active": true, "kinetic_energy": "O 78%, Ti 17%"}, {"frequency_cm-1": 348, "symmetry": "B3u (∥ a)", "relative_intensity": 3, "raman_active": false, "kinetic_energy": "O 73%, Ti 19%"}, {"frequency_cm-1": 351, "symmetry": "B3u (∥ a)", "relative_intensity": 6, "raman_active": false, "kinetic_energy": "O 57%, Ti 40%"}, {"frequency_cm-1": 355, "symmetry": "Au", "relative_intensity": null, "raman_active": false, "kinetic_energy": "O 67%, Ti 33%", "motion": "stretches Ti–O"}, {"frequency_cm-1": 355, "symmetry": "B1u (∥ c)", "relative_intensity": 0, "raman_active": false, "kinetic_energy": "O 89%"}, {"frequency_cm-1": 365, "symmetry": "B3g", "relative_intensity": null, "raman_active": true, "kinetic_energy": "Ti 55%, O 42%"}, {"frequency_cm-1": 366, "symmetry": "B1u (∥ c)", "relative_intensity": 0, "raman_active": false, "kinetic_energy": "O 61%, Ti 32%"}, {"frequency_cm-1": 368, "symmetry": "B1g", "relative_intensity": null, "raman_active": true, "kinetic_energy": "O 94%"}, {"frequency_cm-1": 370, "symmetry": "B2g", "relative_intensity": null, "raman_active": true, "kinetic_energy": "O 87%"}, {"frequency_cm-1": 371, "symmetry": "B2u (∥ b)", "relative_intensity": 0, "raman_active": false, "kinetic_energy": "Ti 56%, O 39%"}, {"frequency_cm-1": 378, "symmetry": "Ag", "relative_intensity": null, "raman_active": true, "kinetic_energy": "O 97%"}, {"frequency_cm-1": 379, "symmetry": "Au", "relative_intensity": null, "raman_active": false, "kinetic_energy": "Ti 55%, O 45%", "motion": "stretches Ti–O"}, {"frequency_cm-1": 386, "symmetry": "B3g", "relative_intensity": null, "raman_active": true, "kinetic_energy": "O 80%, Ti 19%"}, {"frequency_cm-1": 395, "symmetry": "B3g", "relative_intensity": null, "raman_active": true, "kinetic_energy": "O 78%, Ti 17%"}, {"frequency_cm-1": 408, "symmetry": "B2g", "relative_intensity": null, "raman_active": true, "kinetic_energy": "O 83%, Ti 17%"}, {"frequency_cm-1": 408, "symmetry": "B1g", "relative_intensity": null, "raman_active": true, "kinetic_energy": "Ti 66%, O 26%", "motion": "stretches Ti–O"}, {"frequency_cm-1": 410, "symmetry": "Au", "relative_intensity": null, "raman_active": false, "kinetic_energy": "O 75%, Ti 25%", "motion": "stretches Ti–O"}, {"frequency_cm-1": 412, "symmetry": "B3u (∥ a)", "relative_intensity": 3, "raman_active": false, "kinetic_energy": "O 66%, Ti 30%"}, {"frequency_cm-1": 414, "symmetry": "B2u (∥ b)", "relative_intensity": 6, "raman_active": false, "kinetic_energy": "Ti 71%, O 29%"}, {"frequency_cm-1": 417, "symmetry": "B1u (∥ c)", "relative_intensity": 5, "raman_active": false, "kinetic_energy": "O 65%, Ti 32%"}, {"frequency_cm-1": 421, "symmetry": "B2u (∥ b)", "relative_intensity": 1, "raman_active": false, "kinetic_energy": "O 87%", "motion": "stretches Ti–O"}, {"frequency_cm-1": 422, "symmetry": "Ag", "relative_intensity": null, "raman_active": true, "kinetic_energy": "O 76%, Ti 24%"}, {"frequency_cm-1": 424, "symmetry": "B2u (∥ b)", "relative_intensity": 7, "raman_active": false, "kinetic_energy": "O 75%, Ti 25%", "motion": "stretches Ti–O"}, {"frequency_cm-1": 427, "symmetry": "B1u (∥ c)", "relative_intensity": 3, "raman_active": false, "kinetic_energy": "Ti 55%, O 43%"}, {"frequency_cm-1": 430, "symmetry": "B3u (∥ a)", "relative_intensity": 3, "raman_active": false, "kinetic_energy": "Ti 55%, O 44%"}, {"frequency_cm-1": 432, "symmetry": "Au", "relative_intensity": null, "raman_active": false, "kinetic_energy": "Ti 53%, O 45%", "motion": "stretches Ti–O"}, {"frequency_cm-1": 432, "symmetry": "B2g", "relative_intensity": null, "raman_active": true, "kinetic_energy": "O 48%, Ti 48%"}, {"frequency_cm-1": 432, "symmetry": "Ag", "relative_intensity": null, "raman_active": true, "kinetic_energy": "O 67%, Ti 31%"}, {"frequency_cm-1": 439, "symmetry": "B3u (∥ a)", "relative_intensity": 0, "raman_active": false, "kinetic_energy": "O 82%, Ti 16%"}, {"frequency_cm-1": 447, "symmetry": "B1u (∥ c)", "relative_intensity": 10, "raman_active": false, "kinetic_energy": "Ti 65%, O 34%"}, {"frequency_cm-1": 449, "symmetry": "B1g", "relative_intensity": null, "raman_active": true, "kinetic_energy": "O 99%", "motion": "stretches Ti–O"}, {"frequency_cm-1": 454, "symmetry": "Ag", "relative_intensity": null, "raman_active": true, "kinetic_energy": "O 67%, Ti 30%"}, {"frequency_cm-1": 462, "symmetry": "B1u (∥ c)", "relative_intensity": 2, "raman_active": false, "kinetic_energy": "O 76%, Ti 22%"}, {"frequency_cm-1": 472, "symmetry": "B3g", "relative_intensity": null, "raman_active": true, "kinetic_energy": "O 100%", "motion": "stretches Ti–O"}, {"frequency_cm-1": 473, "symmetry": "B1u (∥ c)", "relative_intensity": 0, "raman_active": false, "kinetic_energy": "Ti 49%, O 45%"}, {"frequency_cm-1": 475, "symmetry": "B3u (∥ a)", "relative_intensity": 0, "raman_active": false, "kinetic_energy": "O 51%, Ti 46%"}, {"frequency_cm-1": 479, "symmetry": "B1g", "relative_intensity": null, "raman_active": true, "kinetic_energy": "O 99%", "motion": "stretches Ti–O"}, {"frequency_cm-1": 481, "symmetry": "B2g", "relative_intensity": null, "raman_active": true, "kinetic_energy": "O 97%"}, {"frequency_cm-1": 482, "symmetry": "B2g", "relative_intensity": null, "raman_active": true, "kinetic_energy": "O 81%, Ti 17%"}, {"frequency_cm-1": 482, "symmetry": "B3g", "relative_intensity": null, "raman_active": true, "kinetic_energy": "O 96%"}, {"frequency_cm-1": 483, "symmetry": "Ag", "relative_intensity": null, "raman_active": true, "kinetic_energy": "O 98%"}, {"frequency_cm-1": 487, "symmetry": "Au", "relative_intensity": null, "raman_active": false, "kinetic_energy": "O 99%", "motion": "stretches Ti–O"}, {"frequency_cm-1": 487, "symmetry": "B2g", "relative_intensity": null, "raman_active": true, "kinetic_energy": "O 95%"}, {"frequency_cm-1": 490, "symmetry": "B3u (∥ a)", "relative_intensity": 0, "raman_active": false, "kinetic_energy": "O 56%, Ti 41%"}, {"frequency_cm-1": 493, "symmetry": "B1g", "relative_intensity": null, "raman_active": true, "kinetic_energy": "O 99%", "motion": "stretches Ti–O"}, {"frequency_cm-1": 497, "symmetry": "B3g", "relative_intensity": null, "raman_active": true, "kinetic_energy": "O 100%", "motion": "stretches Ti–O"}, {"frequency_cm-1": 498, "symmetry": "B2u (∥ b)", "relative_intensity": 1, "raman_active": false, "kinetic_energy": "O 98%", "motion": "stretches Ti–O"}, {"frequency_cm-1": 503, "symmetry": "Ag", "relative_intensity": null, "raman_active": true, "kinetic_energy": "O 69%, Ti 29%", "motion": "stretches Ti–O"}, {"frequency_cm-1": 514, "symmetry": "Au", "relative_intensity": null, "raman_active": false, "kinetic_energy": "O 98%", "motion": "stretches Ti–O"}, {"frequency_cm-1": 518, "symmetry": "Au", "relative_intensity": null, "raman_active": false, "kinetic_energy": "O 86%", "motion": "stretches Ti–O"}, {"frequency_cm-1": 518, "symmetry": "B2g", "relative_intensity": null, "raman_active": true, "kinetic_energy": "O 90%", "motion": "stretches Ti–O"}, {"frequency_cm-1": 522, "symmetry": "B1g", "relative_intensity": null, "raman_active": true, "kinetic_energy": "O 88%", "motion": "stretches Ti–O"}, {"frequency_cm-1": 522, "symmetry": "Ag", "relative_intensity": null, "raman_active": true, "kinetic_energy": "O 98%", "motion": "stretches Ti–O"}, {"frequency_cm-1": 523, "symmetry": "B1u (∥ c)", "relative_intensity": 9, "raman_active": false, "kinetic_energy": "O 96%", "motion": "stretches Ti–O"}, {"frequency_cm-1": 523, "symmetry": "B2u (∥ b)", "relative_intensity": 10, "raman_active": false, "kinetic_energy": "O 98%", "motion": "stretches Ti–O"}, {"frequency_cm-1": 529, "symmetry": "B3u (∥ a)", "relative_intensity": 14, "raman_active": false, "kinetic_energy": "O 93%", "motion": "stretches Ti–O"}, {"frequency_cm-1": 531, "symmetry": "B2u (∥ b)", "relative_intensity": 19, "raman_active": false, "kinetic_energy": "O 98%", "motion": "stretches Ti–O"}, {"frequency_cm-1": 532, "symmetry": "B3g", "relative_intensity": null, "raman_active": true, "kinetic_energy": "O 98%", "motion": "stretches Ti–O"}, {"frequency_cm-1": 532, "symmetry": "B1g", "relative_intensity": null, "raman_active": true, "kinetic_energy": "O 97%", "motion": "stretches Ti–O"}, {"frequency_cm-1": 535, "symmetry": "Ag", "relative_intensity": null, "raman_active": true, "kinetic_energy": "O 91%", "motion": "stretches Ti–O"}, {"frequency_cm-1": 537, "symmetry": "B3u (∥ a)", "relative_intensity": 0, "raman_active": false, "kinetic_energy": "O 90%"}, {"frequency_cm-1": 542, "symmetry": "B3g", "relative_intensity": null, "raman_active": true, "kinetic_energy": "O 99%", "motion": "stretches Ti–O"}, {"frequency_cm-1": 542, "symmetry": "B1u (∥ c)", "relative_intensity": 3, "raman_active": false, "kinetic_energy": "O 88%", "motion": "stretches Ti–O"}, {"frequency_cm-1": 543, "symmetry": "Au", "relative_intensity": null, "raman_active": false, "kinetic_energy": "O 99%", "motion": "stretches Ti–O"}, {"frequency_cm-1": 548, "symmetry": "B2g", "relative_intensity": null, "raman_active": true, "kinetic_energy": "O 90%"}, {"frequency_cm-1": 549, "symmetry": "B2u (∥ b)", "relative_intensity": 2, "raman_active": false, "kinetic_energy": "O 99%", "motion": "stretches Ti–O"}, {"frequency_cm-1": 568, "symmetry": "B1u (∥ c)", "relative_intensity": 15, "raman_active": false, "kinetic_energy": "O 92%", "motion": "stretches Ti–O"}, {"frequency_cm-1": 570, "symmetry": "B3u (∥ a)", "relative_intensity": 7, "raman_active": false, "kinetic_energy": "O 96%", "motion": "stretches Ti–O"}, {"frequency_cm-1": 572, "symmetry": "B1u (∥ c)", "relative_intensity": 0, "raman_active": false, "kinetic_energy": "O 63%, Ti 35%"}, {"frequency_cm-1": 577, "symmetry": "B2g", "relative_intensity": null, "raman_active": true, "kinetic_energy": "O 69%, Ti 29%"}, {"frequency_cm-1": 578, "symmetry": "Ag", "relative_intensity": null, "raman_active": true, "kinetic_energy": "O 82%, Ti 17%"}, {"frequency_cm-1": 595, "symmetry": "B3u (∥ a)", "relative_intensity": 0, "raman_active": false, "kinetic_energy": "O 60%, Ti 39%"}, {"frequency_cm-1": 749, "symmetry": "B1u (∥ c)", "relative_intensity": 0, "raman_active": false, "kinetic_energy": "O 80%, Ti 17%", "motion": "stretches Ti–O"}, {"frequency_cm-1": 750, "symmetry": "B1g", "relative_intensity": null, "raman_active": true, "kinetic_energy": "O 97%", "motion": "stretches Ti–O"}, {"frequency_cm-1": 758, "symmetry": "B2g", "relative_intensity": null, "raman_active": true, "kinetic_energy": "O 94%", "motion": "stretches Ti–O"}, {"frequency_cm-1": 760, "symmetry": "Ag", "relative_intensity": null, "raman_active": true, "kinetic_energy": "O 92%", "motion": "stretches Ti–O"}, {"frequency_cm-1": 764, "symmetry": "B3g", "relative_intensity": null, "raman_active": true, "kinetic_energy": "O 97%", "motion": "stretches Ti–O"}, {"frequency_cm-1": 784, "symmetry": "Au", "relative_intensity": null, "raman_active": false, "kinetic_energy": "O 96%", "motion": "stretches Ti–O"}, {"frequency_cm-1": 793, "symmetry": "B1g", "relative_intensity": null, "raman_active": true, "kinetic_energy": "O 97%", "motion": "stretches Ti–O"}, {"frequency_cm-1": 799, "symmetry": "B3u (∥ a)", "relative_intensity": 3, "raman_active": false, "kinetic_energy": "O 93%", "motion": "stretches Ti–O"}, {"frequency_cm-1": 823, "symmetry": "B2g", "relative_intensity": null, "raman_active": true, "kinetic_energy": "O 87%", "motion": "stretches Ti–O"}, {"frequency_cm-1": 832, "symmetry": "B3g", "relative_intensity": null, "raman_active": true, "kinetic_energy": "O 98%", "motion": "stretches Ti–O"}, {"frequency_cm-1": 833, "symmetry": "B2u (∥ b)", "relative_intensity": 6, "raman_active": false, "kinetic_energy": "O 97%", "motion": "stretches Ti–O"}]}}, "ground_state": {"method": "r²SCAN", "program": "dft", "energy_above_hull_meV_per_atom": 52, "magnetic_order": "none"}, "notes_on_the_results": {"notes": ["No line or strength counts as a value, since the structure is unstable.", "The Born charges, as means over directions and each element's atoms, are 3.76 for Y, 6.63 for Ti and −3.04 for O. A line's dipole needn't follow from the mean Born charges, since their principal values run from −6.09 to −1.24 for O.", "An imaginary frequency means that in r²SCAN the crystal would distort along that vibration. Moving the atoms along the vibration at 109i cm⁻¹ would lower the space group to Pna2_1."]}, "run_times": {"this_property": ["r²SCAN DFPT Γ-point phonons, permittivity and Born charges with their ground state (56 atoms, 24 k-points, further k-points of its own for the field's response): 7.1 min on 16 vCPUs (AMD EPYC)."]}}